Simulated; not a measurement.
{"formula": "In3AsP2", "space_group": "Cc", "property": "point defect", "of": {"defect": "O on P's site", "site": ["P", "4a", 0.3825, 0.417, 0.1282]}, "method": {"name": "HSE06 supercell at one k-point, with the atoms held where r²SCAN+rVV10 left them after a search in PBEsol, and corrected for its size", "program": "VASP 6.6.1, with our DFT code for the band gap and the permittivities, and pydefect 0.10.1 for the correction", "known_error": "Twenty donors' levels were 0.13 eV from measured ones on average, but the eight deeper than 0.1 eV were 0.3 off and the worst 1.2."}, "notes": ["Only the nearest neighbours are listed, so longer bonds may be left out.", "A shallow level's depth isn't the hybrid's own, since the model takes its mass and permittivity from the study in r²SCAN."], "caution": "The crystal's structure or ground state is in some doubt; see the notes after the results.", "values": {"host_band_gap_eV": 1.07, "stable_charges": [1, 0], "transition_levels": [{"charges": "+1/0", "above_valence_band_eV": 1.07, "below_conduction_band_eV": 0.0, "kind": "shallow donor"}]}, "structure": {"cell": {"a": 7.286, "b": 12.624, "c": 7.284, "beta": 109.45}, "sites": [["In", "4a", 0, 0.083, 0], ["In", "4a", 0.0097, 0.2459, 0.5008], ["In", "4a", 0.0118, 0.4124, 0.0086], ["As", "4a", 0.3821, 0.0842, 0.1275], ["P", "4a", 0.3819, 0.2517, 0.6285], ["P", "4a", 0.3825, 0.417, 0.1282]], "relaxed_in": "r²SCAN+rVV10", "starting_structure": "a calculated one from the Alexandria database"}, "ground_state": {"method": "r²SCAN+rVV10", "program": "our DFT code", "energy_above_hull_meV_per_atom": 2, "magnetic_order": "none"}, "notes_on_the_results": {"notes": ["Charges from +3 to −1 were calculated, in a supercell of 48 atoms whose images lie 11.1 Å apart. There, at one mean-value k-point, away from Γ, VASP relaxed 16 defect structures with PBEsol, and then, with r²SCAN+rVV10, the best at each charge that the defect held. A relaxation stops, often at its first step in the second functional, once it is predicted to gain under 4 meV more in the first or 8 meV in the second, and that gain is counted. One that runs out of steps may have up to 50 meV left. The size correction (after Kumagai and Oba) uses a static permittivity of 13.4. Of two sites it is on the one that is lowest at a charge of +1, by 0.02 eV in PBEsol. Its other charges were started only there, and on another site its levels may differ.", "VASP then ran HSE06 on three of the defect's structures and on the perfect cell, with the atoms held. Those are the states that were stable in r²SCAN or might become so, and the hybrid hasn't tested any other charge. The valence-band top is the perfect cell's highest level, moved by r²SCAN's step from its k-point to the true top, and the gap of 1.1 eV is HSE06's by our DFT code.", "As the Fermi level rises through the gap, the defect's charge goes from +1 to 0. (+1/0) is shallow: no deeper state of its electron was found, and a hydrogen-like model with a calculated band mass of 0.077 free-electron masses binds it by under 0.01 eV. No negative state was found to be stable in the gap (though the crossing (+1/−1) lies only 0.15 eV inside the conduction band).", "Counting from the valence-band top, the study from r²SCAN+rVV10's energies, in the same gap, has (+1/0) at 0.99 eV.", "At a charge of +1, it has 4 In at 2.32 to 2.35 Å, where P had 4 In at 2.55 Å.", "The remaining notes are on the crystal's structure and ground state.", "At its size, the gap in r²SCAN+rVV10 is typically 20 to 40% too narrow, by our tests, and can be under half the real one."]}, "run_times": {"this_property": ["Our DFT code, r²SCAN single point, 2 runs (12 atoms): 7 s (36 k-points) and 27 s (5×5×5 k-mesh) on 4 vCPUs.", "Our DFT code, r²SCAN single point with band energies, 2 runs (12 atoms): 12 s (4×4×4 k-mesh, bands at 4 k-points) and 39 s (80 k-points, bands at 129 k-points) on 4 vCPUs.", "Our DFT code, r²SCAN single point with band energies (12 atoms, 80 k-points, bands at 5 k-points): 8 s on 16 vCPUs (Intel Xeon).", "Our DFT code, HSE06 single point (12 atoms, 60 k-points): 3.5 min on 16 vCPUs (Intel Xeon).", "Our DFT code, r²SCAN DFPT Γ-point phonons, permittivity and Born charges with their ground state (12 atoms, 5×5×5 k-mesh, further k-points of its own for the field's response): 2.0 min on 16 vCPUs (AMD EPYC).", "pydefect, finite-size charge corrections, 19 runs: 2 to 3 s each on 4 vCPUs, summing to 40 s.", "Its runs, timed or not, include those on the perfect crystal, and the semilocal search for the defect's structures."]}}